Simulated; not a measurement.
{"formula": "Na3GdBr6", "space_group": "P2_1/c", "property": "band gap and magnetic moments under pressure", "method": {"name": "r²SCAN+rVV10, from cells of slightly less and more volume with the shape and atoms relaxed, at 0 K", "program": "dft", "known_error": "In our tests of r²SCAN on nine mostly stiff crystals without moments, the gap's dE/d ln V was on average 1.0 eV from the measured one and its dE/dP 7 meV per GPa, though a soft crystal's error per GPa can be many times that, and those tests say nothing of a magnet's slopes."}, "notes": ["The remaining notes are on the crystal's structure and ground state.", "The gap of a halide in r²SCAN+rVV10 is typically 25 to 35% too narrow, by our tests.", "r²SCAN+rVV10 can choose the wrong magnetic order, or give one to a crystal that really has none."], "caution": "Some of these results are doubtful; see the notes after them.", "structure": {"cell": {"a": 7.068, "b": 7.68, "c": 12.685, "beta": 122.8}, "sites": [["Na", "2a", 0, 0, 0], ["Na", "4e", 0.2037, 0.0966, 0.7426], ["Gd", "2d", 0.5, 0, 0.5], ["Br", "4e", 0.1029, 0.1793, 0.4282], ["Br", "4e", 0.2555, 0.6862, 0.4219], ["Br", "4e", 0.4072, 0.0593, 0.2558]], "relaxed_in": "r²SCAN+rVV10", "starting_structure": "a calculated one from the Materials Project"}, "values": {"gap_slope_with_pressure_meV_per_GPa": 15.8, "gap_slope_with_log_volume_eV": -0.33, "least_direct_gap_slope_with_log_volume_eV": -0.49, "log_moment_slope_with_log_volume": 0.01, "hydrostatic_bulk_modulus_GPa": 20.6}, "ground_state": {"method": "r²SCAN+rVV10", "program": "dft", "energy_above_hull_meV_per_atom": 19, "band_gap_eV": 3.44, "magnetic_order": "ferromagnetic", "kind_of_order_is_decided_in_this_method": false}, "notes_on_the_results": {"notes": ["With 2% less and more volume (steps of 0.02 in ln V), and the shape and atoms relaxed, in the same magnetic order, the pressure changes by +0.43 and −0.39 GPa, which is a bulk modulus of 20.6 GPa. Each 1% of volume changes a by 0.45%, b by 0.19% and c by 0.43%, and the angles too.", "The r²SCAN+rVV10 gap changes by +6 meV when squeezed and by −7 meV when stretched, so dE/d ln V is −0.33 eV and dE/dP is 15.8 meV per GPa.", "The least direct gap changes by +10 meV when squeezed and by −10 meV when stretched, so its dE/d ln V is −0.49 eV and its dE/dP is 23.9 meV per GPa.", "The integral of the spin density's size, which is 0.71 μB per atom, changes by −0.01% when squeezed and by +0.01% when stretched, so d ln m/d ln V is 0.01. The net moment doesn't change.", "A slope of under 1 eV in the volume is within the method's error, so even its sign is unsure.", "The remaining notes are on the crystal's structure and ground state.", "The magnetic order is undecided, since the lowest states are too close to rank with confidence. The spins lie 7.1 Å or more apart and hardly couple, so they would be paramagnetic at all but the lowest temperatures.", "The gap depends on the order: in r²SCAN+rVV10 and on the same k-points, another state, with opposed spins and no net moment, has a gap that is 0.05 eV wider."]}, "run_times": {"this_property": ["r²SCAN+rVV10 relaxation in a fixed cell, 9 runs (20 atoms, 72 k-points, spin-polarised): from 29 s (1 step) to 74 s (3 steps) on 16 vCPUs (AMD EPYC), summing to 7.0 min.", "r²SCAN+rVV10 single point with band energies, 3 runs (20 atoms, 72 k-points, bands at 39 k-points, spin-polarised): 27 to 40 s each on 16 vCPUs (AMD EPYC), summing to 1.8 min.", "Together these used 2.3 vCPU-hours."]}}